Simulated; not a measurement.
{"formula": "Dy4CrGa12", "space_group": "Im-3m", "property": "electric field gradients and quadrupole couplings", "method": {"name": "r²SCAN", "program": "our DFT code", "known_error": "In our tests on 74 crystals, none a known magnet or with a U, 83 quadrupole couplings lay typically 10% from the measured ones, but small ones can be far off, and in four salts with nearly degenerate d orbitals Fe's Mössbauer splittings were mostly 1.6 to 3 times too large."}, "notes": ["The gradients are those of the magnetic state, whose order, uneven filling of the orbitals or slight distortion can give a site a gradient or an asymmetry that the structure's symmetry forbids. An NQR line leaves out the hyperfine field of that order, which would split it.", "In our tests on five metals of lanthanides with 4f in the core, each relaxed in both codes, our DFT code's and VASP's gradients at atoms other than the lanthanide and Pt differed by up to a quarter, and small ones and their asymmetries by more.", "The remaining notes are on the crystal's structure and ground state.", "Dy is calculated as trivalent, with its 4f electrons held in the core, so their moment and levels are left out. Its PAW file is pslibrary's, regenerated with an added f projector that was set by agreement with VASP.", "r²SCAN puts the magnetic metals Cr, Fe and Co too low in energy beside many of their compounds, so one that has been made can seem unstable, most of all where that element is among its competing phases.", "r²SCAN can give a metal moments that are too large, or that the real one lacks, and can choose the wrong order."], "caution": "Some of these results are doubtful; see the notes after them.", "structure": {"cell": {"a": 8.586}, "sites": [["Dy", "8c", 0.25, 0.25, 0.25], ["Cr", "2a", 0, 0, 0], ["Ga", "12d", 0.25, 0, 0.5], ["Ga", "12e", 0.2991, 0, 0]], "relaxed_in": "r²SCAN", "starting_structure": "a measured one from the Crystallography Open Database"}, "values": {"sites": null}, "ground_state": {"method": "r²SCAN", "program": "our DFT code", "energy_above_hull_meV_per_atom": 19, "magnetic_order_without_4f_moments": "ferromagnetic", "kind_of_order_is_decided_in_this_method": false}, "notes_on_the_results": {"notes": ["The gradients are for atoms at rest. Vzz is the tensor's principal value of largest size, in 10²¹ V/m², and η its asymmetry. C_Q is the size of eQVzz/h, for ⁶⁹Ga, which has spin 3/2 and Q = +171 mb (Stone, IAEA, INDC(NDS)-0833, 2021). A site's number counts its element's sites in the structure's order. None is given as a value, since a gradient at Ga didn't settle.", "At Ga1, Vzz = +5.71 along ⟨100⟩ and η = 0, so ⁶⁹Ga has C_Q = 23.6 MHz and its NQR line at 11.8 MHz.", "The gradient at Ga2 didn't settle, since its Vzz of about +0.05 changes by 0.05 on a coarser mesh of k-points.", "By Löwdin's projections, Ga1's p orbital along the axis of Vzz holds 0.59 electrons, and the two across it 0.74 each on average. These counts move charge from anions to cations, so they compare only between sites with like neighbours, and to about 0.03 electron. In our tests an imbalance of under 0.2 electron followed the gradient poorly.", "Vzz at other sites: Dy +4.75, Cr 0 by symmetry. Vzz at Dy is unsure, since the 4f electrons are frozen as a round shell, which leaves out their own gradient.", "At another element's site that isn't called unsure, a coarser mesh of k-points may change the gradient by up to a quarter, or by 0.04 × 10²¹ V/m² where it is small.", "The remaining notes are on the crystal's structure and ground state.", "The magnetic order is undecided, since the lowest states are too close to rank with confidence."]}, "run_times": {"this_property": ["Our DFT code, r²SCAN single point with electric field gradients, 2 runs (17 atoms, spin-polarised): 25 s (7×7×7 k-mesh) and 35 s (9×9×9 k-mesh) on 16 vCPUs (AMD EPYC).", "Our DFT code, r²SCAN single point (17 atoms, 256 k-points, spin-polarised): 28 s on 16 vCPUs (AMD EPYC).", "Together these used 23 vCPU-minutes."]}}